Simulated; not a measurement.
{"about": "The threshold displacement energy is the least kinetic energy that one atom of a crystal has to be given for a defect to be left behind. It decides which ions and electrons damage the crystal in plasma etching, ion implantation and electron microscopy, and it depends strongly on the direction of the kick.", "case": "Ga, bonded to 4 Sb, in GaSb (zinc blende structure), kicked in one direction (random direction 4, along [0.34 0.92 −1], 49° from pointing at a bonded neighbour)", "series": ["Displacing Ga, bonded to 4 Sb, in GaSb (zinc blende structure), as the kick's direction (indexed in cubic axes) changes", "Displacing an atom A, bonded to 4 X, in crystals AX of the zinc blende structure, with the kick's direction fixed (random direction 4, along [0.34 0.92 −1], 49° from pointing at a bonded neighbour), as the crystal changes"], "method": "Born–Oppenheimer molecular dynamics in r²SCAN, in VASP (plane waves to 300 eV, the PAW files Ga, Sb, one mean-value k-point, no spin, and Gaussian smearing of 0.1 eV), in a cell of 144 atoms at the lattice constants of r²SCAN. One atom of the relaxed crystal is given the kick, and our own velocity Verlet integrator moves the atoms on VASP's forces. Friction on the half of the atoms that lie farthest from the kick stands in for the rest of the crystal. A trajectory ends once every atom is back on a site of its own element, though not necessarily its first one, or once the damage has stopped changing. What is left is then relaxed, and counts as damage if an atom is still out of place and the cell lies over 0.5 eV above the perfect one. The kick is raised in strides of 20%, or more while no atom gets far, and the first stride that leaves damage is halved. Where an atom first went over 1.8 bonds and came back, at under two thirds of the threshold, the kicks 9.5% on either side are tried too.", "limits": "The nuclei are classical and start at rest, with no thermal or zero-point motion, which would blur the threshold. The electrons stay in their lowest state without spin, so excited states and doping play no part. The cell as a whole is neutral, though a vacancy and an interstitial in it can take opposite charges. Damage counts as lasting if it's still there at the end, however small the barrier to its healing, so much of it may not survive at room temperature. A stronger kick doesn't always leave more damage, and a narrow window of damage can be missed between the kicks that were tried, or below them.", "tests_of_the_method": "The cell's size, the friction and the rules for ending a trajectory were tested without DFT, on 180 thresholds in eight classical models of Si, diamond, SiC, GaN, CdTe, quartz and MgO, against longer runs in cells of about 4,000 atoms with no friction, and with the damage relaxed in both. Of the thresholds for any damage, 60% were the same and 86% within 20%, but 8% differed by over a factor of 1.5, and those for a vacancy and an interstitial did about as well. In the same models a search in steps of 9.5% found a lower window of damage in a tenth of the cases, a median 30% lower. The PAW files' errors at short range are from two free atoms' energy in r²SCAN, in VASP at 400 eV, less that with all electrons, in PySCF. Of 24 relaxed vacancy–interstitial pairs that were drawn at random (in Al2O3, AlN, GaAs, Ge, MgO, Si3N4, SiC, SiGe, SiO2), and run for 0.5 ps at about 250 K, 24 lasted. ", "lab_check": "In tetrahedral semiconductors this method passed its check against measurements. It sets r²SCAN's least threshold for a vacancy and an interstitial, over 10 to 16 directions, against one study's least threshold for each atom, as measured by irradiation with electrons: Si in Si, 10.4 against 12.9 eV (−19%, Loferski and Rappaport, Phys. Rev. 111, 432 (1958)); Ge in Ge, 9.52 against 14.5 eV (−34%, Loferski and Rappaport, Phys. Rev. 111, 432 (1958)); C in diamond, 31.1 against 35 eV (−11%, Phys. Rev. B 14, 3690 (1976)); C in SiC (3C), 18 against 21 eV (−14%, Limoge, C. R. Physique 9, 370 (2008)); As in GaAs, 10.4 against 10 eV (+4%, Barry et al., IEEE Trans. Nucl. Sci. 37, 1726 (1990)); P in InP, 10.4 against 8 eV (+30%, Massarani and Bourgoin, Phys. Rev. B 34, 2470 (1986)); Ga in GaN, 23.7 against 19 eV (+25%, IEEE Trans. Nucl. Sci. (2002)). The median error is 19%, against a pass mark of 25%. Of the 13 pairs whose measured values differ by a factor of 1.5 or more, 11 are in the right order, against a mark of 80%, and the error in their log ratios is 32% of those ratios' size, against a mark of 50%. Our rule for an empty site was changed after InP's first results had been seen. That is 7 of the 14 atoms that were planned, and the rest were left out for their cost and their little use in chips. Indium in InP wasn't among them, as its two measurements disagree (3 to 4 eV, and 6.7), but our 10.4 eV is at least 55% over both, and with 6.7 the pairs' order would just miss its mark. Our damage may be among any element and has to last only a picosecond or less, whereas a measurement is put down to one element, and sees only defects that last far longer.", "crystal_in_r²SCAN": {"name": "GaSb (zinc blende structure)", "axes_in_which_directions_are_indexed_Å": {"a": [6.133, 0.0, 0.0], "b": [0.0, 6.133, 0.0], "c": [0.0, 0.0, 6.133]}, "volume_per_atom_Å³": 28.84, "masses_Da": {"Ga": 69.72, "Sb": 121.76}, "shortest_distance_between_the_supercell's_images_Å": 17.9, "the_struck_atom's_bonds_Å": {"Sb": [2.66, 2.66, 2.66, 2.66]}, "the_struck_atom's_Bader_charge": 0.31, "mean_Bader_charges": {"Ga": 0.31, "Sb": -0.31}}, "direction": {"name": "random direction 4, along [0.34 0.92 −1], 49° from pointing at a bonded neighbour", "unit_vector": [0.245, 0.656, -0.714], "atoms_near_its_line": [{"element": "Sb", "ahead_Å": 0.28, "aside_Å": 2.64}, {"element": "Sb", "ahead_Å": 0.47, "aside_Å": 2.62}, {"element": "Sb", "ahead_Å": 1.73, "aside_Å": 2.02}, {"element": "Ga", "ahead_Å": 4.2, "aside_Å": 1.08}, {"element": "Sb", "ahead_Å": 4.49, "aside_Å": 2.4}, {"element": "Sb", "ahead_Å": 4.67, "aside_Å": 2.02}]}, "threshold_displacement_energy_in_r²SCAN": {"for_any_lasting_damage": {"eV": 6.61, "between_eV": [6.31, 6.91]}, "for_a_vacancy_and_an_interstitial": {"eV": 6.61, "between_eV": [6.31, 6.91]}, "about": "Each is the middle of the two kicks that it lies between. The second needs an empty site: one that is left over when as many sites as possible are each given an atom of their own, within 0.8 of their shortest bond, or 0.65 for an atom of another element that has a nearer site. The second is usually sought up to three times the first, or 153 eV. The first also counts switched bonds and swapped atoms, if they cost over 0.5 eV. Either counts damage among any of the crystal's elements, and not only the struck one."}, "kicks_tried_in_r²SCAN": [{"kick_eV": 5.76, "outcome": "no damage: the crystal healed", "farthest_move_of_the_struck_atom_Å": 3.31, "most_kinetic_energy_of_another_atom_eV": 1.3, "fs": 638, "steps": 106, "drift_in_energy_as_percent_of_the_kick": 0.0}, {"kick_eV": 6.31, "outcome": "no damage: the crystal healed", "farthest_move_of_the_struck_atom_Å": 3.58, "most_kinetic_energy_of_another_atom_eV": 1.1, "fs": 740, "steps": 125, "drift_in_energy_as_percent_of_the_kick": -0.2}, {"kick_eV": 6.91, "outcome": "damage (empty sites: 1 Ga; atoms between sites or sharing one: 1 Ga)", "farthest_move_of_the_struck_atom_Å": 5.53, "most_kinetic_energy_of_another_atom_eV": 0.6, "stored_energy_eV": 4.08, "fs": 918, "steps": 139, "drift_in_energy_as_percent_of_the_kick": 0.4}], "course_of_the_weakest_damaging_kick_in_r²SCAN": {"kick_eV": 6.91, "columns": ["fs", "the struck atom's distance from its site, Å", "its kinetic energy, eV", "the cell's potential energy, eV"], "rows": [[5.19, 0.23, 6.73, 0.18], [7.79, 0.34, 6.54, 0.37], [13.14, 0.56, 5.99, 0.91], [18.74, 0.78, 5.33, 1.52], [27.8, 1.11, 4.49, 2.14], [40.91, 1.54, 3.94, 2.32], [58.66, 2.07, 3.13, 3.07], [88.26, 2.81, 1.91, 4.33], [130.11, 3.53, 0.56, 5.35], [197.61, 3.99, 0.08, 6.0], [295.11, 4.37, 0.08, 5.95], [437.61, 5.47, 0.02, 5.18], [655.11, 5.41, 0.04, 5.39]], "highest_potential_energy": {"eV": 6.28, "as_percent_of_the_kick": 91, "fs": 235.1, "the_struck_atom's_distance_from_its_site_Å": 4.14}, "most_kinetic_energy_of_another_atom": {"element": "Sb", "eV": 0.57, "fs": 47.8}, "closest_approaches_Å": {"Ga–Ga": 2.63, "Ga–Sb": 2.23, "Sb–Sb": 3.31}, "error_of_the_PAW_files_for_two_free_atoms_that_close_as_percent_of_the_kick": "No two atoms came within the range that was tested."}, "what_it_leaves_in_r²SCAN": {"kick_eV": 6.91, "the_struck_atom_ends": "between sites, 5.2 Å from its start", "empty_sites": [{"element": "Ga", "from_the_struck_atom's_site_Å": 0.0}], "atoms_out_of_place": 1, "those_atoms": [{"atom": "the struck Ga (number 0)", "moved_Å": 5.19, "nearest_site": "Sb", "from_that_site_Å": 2.61, "from_the_nearest_empty_site_or_its_periodic_image_Å": 5.19, "neighbours_Å": [["Sb", 2.75], ["Sb", 2.76], ["Sb", 2.76], ["Sb", 2.79]]}], "atoms_that_took_a_like_atom's_site": 0, "stored_energy_eV": 4.08, "stored_as_percent_of_the_kick": 59}, "energies_by_method": {"about": "Single points in VASP, without spin, on the r²SCAN structures from the kick of 6.91 eV, each less the perfect cell's energy in the same method. They show how far the methods agree on the energies behind the threshold, and aren't thresholds themselves.", "potential_energy_of_its_highest_frame": {"r²SCAN": {"eV": 6.28}, "PBEsol": {"eV": 5.21, "percent_over_r²SCAN": -17.0}, "RPBE": {"eV": 5.22, "percent_over_r²SCAN": -16.9}, "HSE06": {"eV": 6.74, "percent_over_r²SCAN": 7.4}, "with_other_settings": {"r²SCAN on four k-points": {"eV": 6.28, "percent_over_r²SCAN": 0.0}, "r²SCAN at 500 eV, with the PAW files Ga_d_GW, Sb_d_GW": {"eV": 6.26, "percent_over_r²SCAN": -0.3}}, "the_methods_agree_on_its_sign": true}, "energy_stored_in_the_relaxed_damage": {"r²SCAN": {"eV": 4.08}, "PBEsol": {"eV": 3.18, "percent_over_r²SCAN": -22.1}, "RPBE": {"eV": 3.14, "percent_over_r²SCAN": -23.0}, "HSE06": {"eV": 4.66, "percent_over_r²SCAN": 14.3}, "with_other_settings": {"r²SCAN on four k-points": {"eV": 4.01, "percent_over_r²SCAN": -1.7}, "r²SCAN at 500 eV, with the PAW files Ga_d_GW, Sb_d_GW": {"eV": 4.06, "percent_over_r²SCAN": -0.5}}, "the_methods_agree_on_its_sign": true}, "spin": "In r²SCAN, a start from parallel moments on the atoms around the damage finds no lower state with spin."}, "projectiles_from_r²SCAN's_threshold_for_any_damage": {"about": "The least energy with which each could hand a free atom of this element 6.61 eV, in one head-on collision. These aren't a real ion's thresholds: it loses energy on its way in and pushes on several atoms at once, but in a compound can hand on more by way of another element's atom.", "ions_eV": {"H": 118.0, "He": 32.2, "B": 14.2, "F": 9.82, "Ar": 7.14, "As": 6.62, "Xe": 7.29}, "electron_keV": 179.0}, "structures": {"about": "Lengths are in Å, positions are Cartesian, and atoms are counted from 0.", "primitive_cell": {"symbols": ["Ga", "Sb"], "cell": [[0.0, 3.0667, 3.0667], [3.0667, 0.0, 3.0667], [3.0667, 3.0667, 0.0]], "positions": [[3.0667, 0.0, 3.0667], [1.5333, 1.5333, 1.5333]]}, "struck_atom_of_the_primitive_cell": 0, "supercell_in_primitive_vectors": [[-5, 2, 2], [-2, 5, -1], [2, 1, -5]], "struck_atom_of_the_supercell": {"number": 0, "starts_at": [18.4, -12.267, 0.0]}, "supercell_after_the_kick_of_6.91_eV": {"symbols": ["Ga", "Sb", "Ga", "Sb", "Ga", "Sb", "Ga", "Sb", "Ga", "Sb", "Ga", "Sb", "Ga", "Sb", "Ga", "Sb", "Ga", "Sb", "Ga", "Sb", "Ga", "Sb", "Ga", "Sb", "Ga", "Sb", "Ga", "Sb", "Ga", "Sb", "Ga", "Sb", "Ga", "Sb", "Ga", "Sb", "Ga", "Sb", "Ga", "Sb", "Ga", "Sb", "Ga", "Sb", "Ga", "Sb", "Ga", "Sb", "Ga", "Sb", "Ga", "Sb", "Ga", "Sb", "Ga", "Sb", "Ga", "Sb", "Ga", "Sb", "Ga", "Sb", "Ga", "Sb", "Ga", "Sb", "Ga", "Sb", "Ga", "Sb", "Ga", "Sb", "Ga", "Sb", "Ga", "Sb", "Ga", "Sb", "Ga", "Sb", "Ga", "Sb", "Ga", "Sb", "Ga", "Sb", "Ga", "Sb", "Ga", "Sb", "Ga", "Sb", "Ga", "Sb", "Ga", "Sb", "Ga", "Sb", "Ga", "Sb", "Ga", "Sb", "Ga", "Sb", "Ga", "Sb", "Ga", "Sb", "Ga", "Sb", "Ga", "Sb", "Ga", "Sb", "Ga", "Sb", "Ga", "Sb", "Ga", "Sb", "Ga", "Sb", "Ga", "Sb", "Ga", "Sb", "Ga", "Sb", "Ga", "Sb", "Ga", "Sb", "Ga", "Sb", "Ga", "Sb", "Ga", "Sb", "Ga", "Sb", "Ga", "Sb", "Ga", "Sb"], "cell": [[12.2667, -9.2, -9.2], [12.2667, -9.2, 9.2], [-12.2667, -9.2, 9.2]], "positions": [[21.39, -9.26, -3.0], [17.07, -10.94, -1.31], [18.34, -15.28, 3.01], [17.05, -13.65, 1.37], [18.39, -18.39, 6.13], [16.87, -16.86, 4.59], [21.46, -15.32, 6.13], [19.92, -13.81, 4.58], [18.4, -21.46, 9.21], [16.87, -19.93, 7.67], [12.27, -9.21, -3.06], [10.73, -7.67, -4.59], [12.3, -12.26, 0.0], [10.75, -10.75, -1.53], [15.41, -9.26, -0.08], [13.82, -7.68, -1.53], [12.33, -15.28, 3.01], [10.73, -13.8, 1.51], [15.42, -12.3, 2.99], [13.85, -10.73, 1.52], [12.32, -18.43, 6.16], [10.75, -16.85, 4.59], [15.34, -15.33, 6.13], [13.84, -13.78, 4.58], [18.39, -12.27, 6.11], [16.89, -10.72, 4.57], [12.32, -21.57, 9.32], [10.78, -20.01, 7.75], [15.34, -18.4, 9.21], [13.81, -16.85, 7.68], [18.39, -15.34, 9.19], [16.86, -13.79, 7.66], [12.24, -24.54, 12.27], [10.66, -23.03, 10.76], [9.2, -9.21, -0.02], [7.66, -7.67, -1.54], [6.13, -15.34, 3.07], [4.6, -13.8, 1.54], [9.2, -12.27, 3.06], [7.67, -10.73, 1.53], [12.29, -9.21, 3.05], [10.74, -7.68, 1.52], [5.97, -18.46, 6.2], [4.58, -16.86, 4.6], [9.17, -15.27, 6.17], [7.65, -13.79, 4.59], [12.28, -12.26, 6.12], [10.74, -10.75, 4.58], [15.34, -9.21, 6.11], [13.79, -7.67, 4.61], [9.11, -18.46, 9.34], [7.57, -16.8, 7.76], [12.25, -15.34, 9.22], [10.75, -13.78, 7.68], [15.3, -12.28, 9.18], [13.79, -10.72, 7.66], [9.1, -21.41, 12.21], [7.43, -20.14, 10.56], [12.25, -18.41, 12.29], [10.72, -16.88, 10.76], [3.08, -12.27, 3.09], [1.55, -10.73, 1.56], [6.15, -9.2, 3.08], [4.61, -7.67, 1.55], [9.21, -6.16, 3.06], [7.68, -4.62, 1.51], [3.04, -15.33, 6.13], [1.52, -13.8, 4.6], [6.14, -12.25, 6.15], [4.61, -10.73, 4.61], [9.21, -9.2, 6.12], [7.67, -7.66, 4.61], [6.02, -15.26, 9.32], [4.57, -13.78, 7.66], [9.21, -12.25, 9.21], [7.68, -10.72, 7.67], [12.24, -9.18, 9.19], [10.7, -7.65, 7.67], [6.22, -18.45, 12.21], [4.56, -16.9, 10.77], [9.2, -15.33, 12.3], [7.68, -13.78, 10.77], [12.29, -12.27, 12.29], [10.75, -10.73, 10.75], [9.2, -18.4, 15.33], [7.66, -16.87, 13.8], [3.06, -6.15, 3.09], [1.53, -4.61, 1.55], [6.02, -3.18, 3.0], [4.56, -1.54, 1.51], [-0.02, -12.26, 6.12], [-1.58, -10.75, 4.58], [3.08, -9.18, 6.14], [1.52, -7.68, 4.61], [6.22, -6.08, 6.2], [4.57, -4.64, 4.66], [0.01, -15.34, 9.2], [-1.53, -13.81, 7.66], [3.05, -12.25, 9.2], [1.53, -10.72, 7.65], [6.14, -9.17, 9.2], [4.61, -7.64, 7.66], [9.1, -6.07, 9.12], [7.42, -4.42, 7.89], [3.05, -15.34, 12.28], [1.52, -13.8, 10.74], [6.13, -12.25, 12.29], [4.61, -10.73, 10.73], [9.19, -9.18, 12.26], [7.66, -7.63, 10.74], [6.13, -15.33, 15.33], [4.59, -13.8, 13.8], [9.2, -12.26, 15.33], [7.67, -10.71, 13.81], [6.12, -18.42, 18.38], [4.59, -16.87, 16.86], [3.04, 0.0, 3.07], [1.52, 1.53, 1.53], [0.02, -6.12, 6.15], [-1.52, -4.59, 4.61], [3.15, -3.0, 6.22], [1.56, -1.55, 4.63], [-3.06, -12.27, 9.19], [-4.6, -10.75, 7.65], [0.01, -9.18, 9.19], [-1.53, -7.66, 7.66], [3.15, -6.06, 9.24], [1.57, -4.6, 7.67], [-0.02, -12.27, 12.28], [-1.52, -10.74, 10.71], [3.08, -9.2, 12.26], [1.58, -7.66, 10.72], [-0.02, -15.34, 15.34], [-1.56, -13.81, 13.81], [3.07, -12.27, 15.35], [1.55, -10.76, 13.79], [3.07, -15.35, 18.41], [1.54, -13.82, 16.87], [-3.07, -6.13, 9.18], [-4.61, -4.59, 7.66], [-3.1, -9.23, 12.2], [-4.62, -7.67, 10.7], [-3.16, -12.39, 15.41], [-4.7, -10.81, 13.73]]}}, "run_times": ["r²SCAN relaxation of the crystal's own cell in VASP (2 atoms): 38 s on 16 vCPUs (AMD EPYC).", "r²SCAN relaxation in VASP (144 atoms): 487 s on 32 vCPUs (AMD EPYC).", "a leg of a r²SCAN trajectory in VASP, 6 runs (144 atoms): 945 to 3,702 s each on 32 vCPUs (AMD EPYC).", "r²SCAN relaxation after a trajectory, in VASP (144 atoms): 469 s on 32 vCPUs (Intel Xeon).", "single points in VASP (r²SCAN, PBEsol, RPBE), 3 runs (144 atoms): 171 to 345 s each on 32 vCPUs (AMD EPYC, Intel Xeon).", "single point in VASP (r²SCAN), 7 runs (144 atoms): 282 to 4,043 s each on 32 vCPUs (AMD EPYC, Intel Xeon).", "single points in VASP (r²SCAN, HSE06), 3 runs (144 atoms): 1,754 to 2,211 s each on 32 vCPUs (AMD EPYC, Intel Xeon).", "r²SCAN single point in VASP, with Bader's charges by critic2 (144 atoms): 167 s on 32 vCPUs (Intel Xeon)."]}